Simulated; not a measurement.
{"formula": "Pd7AsP2", "space_group": "I4/mmm", "property": "plasma frequency and Fermi velocity", "method": {"name": "r²SCAN", "program": "The DFT code and BoltzTraP2 26.3.1", "known_error": "In our tests on 28 metals, its plasma frequencies missed the measured ones by 13% in the median and were mostly too high, most of all in the magnets Fe and FeSn, at 1.7 and 2.6 times the measured."}, "notes": ["BoltzTraP2 interpolated the bands from 2299 irreducible k-points. The sums over the Fermi surface are at 300 K, without spin–orbit coupling. The plasma frequency is Drude's, unscreened. All electrons are taken to have one mean free path λ, which isn't calculated. Correlations that make electrons heavier are left out."], "structure": {"cell": {"a": 3.95, "c": 19.533}, "sites": [["Pd", "2a", 0, 0, 0], ["Pd", "4d", 0, 0.5, 0.25], ["Pd", "8g", 0, 0.5, 0.1052], ["As", "2b", 0, 0, 0.5], ["P", "4e", 0, 0, 0.1718]], "relaxed_in": "r²SCAN", "starting_structure": "a calculated one from the Alexandria database"}, "values": {"plasma_frequency_eV": 3.7, "rms_fermi_velocity_1e5_m_per_s": 3.93, "resistivity_times_mean_free_path_1e-16_ohm_m2": 17.0, "lowest_plasma_frequency_eV": 1.54, "highest_plasma_frequency_eV": 4.4, "resistivity_times_mean_free_path_along_best_axis_1e-16_ohm_m2": 12.1, "resistivity_times_mean_free_path_along_worst_axis_1e-16_ohm_m2": 84.1}, "ground_state": {"method": "r²SCAN", "program": "dft", "energy_above_hull_meV_per_atom": 76, "magnetic_order": "none"}, "notes_on_the_results": {"notes": ["The plasma frequency is 4.40 eV in the ab plane and 1.54 along c, with a root mean square of 3.70. On their own k-mesh, these sums have 0.52 states per eV and atom at the Fermi level.", "The resistivity times λ is 12.1 × 10⁻¹⁶ Ω m² in the ab plane and 84.1 along c, with a harmonic mean of 17.0."]}, "run_times": {"this_property": ["r²SCAN single point with band energies (10 atoms, 288 k-points, bands at 65 k-points): 15 s on 4 vCPUs (AMD EPYC).", "r²SCAN single point with band energies, 10 runs (10 atoms, 288 k-points): from 10 s (bands at 157 k-points) to 50 s (bands at 335 k-points) on 16 vCPUs, summing to 4.1 min.", "BoltzTraP2, band interpolation and Boltzmann transport, 5 runs (10 atoms, 7 bands): from 5 s (65 irreducible k-points) to 38 s (2,299 irreducible k-points) on 4 vCPUs (Intel Xeon), summing to 64 s.", "Together these used 71 vCPU-minutes."]}}